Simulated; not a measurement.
{"formula": "TbAgSe2", "space_group": "I4_1md", "property": "electronic permittivity and Born charges", "method": {"name": "HSE06 perturbation theory, with the ions held, on the structure from r²SCAN", "program": "our DFT code", "known_error": "In our tests of HSE06 on 19 crystals without moments, the electronic permittivity was typically 2% from the measured one, and at worst 35% too low, but no tested crystal had 4f in the core."}, "notes": ["The indices and the reflectance, at normal incidence, hold well below the gap and above the vibrations, and the polarisability is by Clausius and Mossotti's relation. A single permittivity is a mean over directions, and the single index and the reflectance follow from the mean electronic permittivity. The principal indices are listed lowest first, and the birefringence is their spread.", "Tensors have x along a and y in the plane of a and b, and a Born tensor is that of the atom at its site's listed position, with a row for each direction of the field. An element's sites are numbered in the structure's order.", "The remaining notes are on the crystal's structure and ground state.", "Tb is calculated as trivalent, with its 4f electrons held in the core, so their moment and levels are left out. Its PAW file is pslibrary's, regenerated with an added f projector that was set by agreement with VASP.", "r²SCAN puts Cu's and Ag's filled d levels too high, so such a compound's gap is typically 0.6 to 1.1 eV too narrow, and can close."], "caution": "Some of these results are doubtful; see the notes after them.", "values": {"electronic_permittivity": 7.48, "refractive_index": 2.73, "principal_refractive_indices": [2.642, 2.78, 2.78], "birefringence": 0.137, "reflectance_below_the_gap": 0.216, "electronic_polarisability_Å3_per_formula_unit": 16.2, "electronic_permittivity_tensor": [[7.73, 0, 0], [0, 7.73, 0], [0, 0, 6.98]], "born_charges_e": [{"site": "Ag", "mean": 1.46, "tensor": [[1.55, 0, 0], [0, 1.59, 0], [0, 0, 1.23]]}, {"site": "Tb", "mean": 4.26, "tensor": [[4.42, 0, 0], [0, 4.4, 0], [0, 0, 3.95]]}, {"site": "Se1", "mean": -2.83, "tensor": [[-3.79, 0, 0], [0, -2.06, 0], [0, 0, -2.64]]}, {"site": "Se2", "mean": -2.89, "tensor": [[-2.08, 0, 0], [0, -4.04, 0], [0, 0, -2.54]]}]}, "structure": {"cell": {"a": 5.677, "c": 12.34}, "sites": [["Ag", "4a", 0, 0, 0], ["Tb", "4a", 0, 0, 0.4642], ["Se", "4a", 0, 0, 0.2293], ["Se", "4a", 0, 0, 0.6956]], "relaxed_in": "r²SCAN", "starting_structure": "a calculated one from the Materials Project"}, "ground_state": {"method": "r²SCAN", "program": "our DFT code", "energy_above_hull_meV_per_atom": 39, "magnetic_order_without_4f_moments": "none"}, "notes_on_the_results": {"notes": ["The field's k-mesh was a little too coarse. So HSE06's response is corrected by two thirds of the change that r²SCAN shows from that mesh to a converged one, since HSE06's electronic permittivity changed by about that share in our tests. Uncorrected, the mean electronic permittivity is 7.37.", "Where the gap without exact exchange is narrow or closed, as it is here, HSE06's electronic permittivity can be far off.", "The structure's stability wasn't tested in HSE06. In r²SCAN a vibration at Γ is imaginary, at 22i cm⁻¹.", "The remaining notes are on the crystal's structure and ground state.", "The crystal's relaxation moved far from the starting structure.", "The crystal lies 39 meV per atom above another structure of this formula, one built by analogy with a form of TbAgTe₂, in space group P-42_1m."]}, "run_times": {"this_property": ["Our DFT code, HSE06 single point (8 atoms, 3×3×3 k-mesh): 29 s on 16 vCPUs (AMD EPYC).", "Our DFT code, HSE06 DFPT permittivity and Born charges with their ground state (8 atoms, 3×3×3 k-mesh): 4.8 min on 16 vCPUs (AMD EPYC).", "Our DFT code, HSE06 DFPT permittivity and Born charges with their ground state (8 atoms, 75 k-points): 5.7 min on 32 vCPUs (Intel Xeon).", "Our DFT code, r²SCAN DFPT permittivity and Born charges with their ground state, 3 runs (8 atoms): from 71 s (3×3×3 k-mesh) to 6.9 min (75 k-points, 144-point k-mesh for the field's response in a reduced basis) on 4 vCPUs (AMD EPYC), summing to 11 min.", "Our DFT code, r²SCAN DFPT permittivity and Born charges with their ground state (8 atoms, 288 k-points, 1,152-point k-mesh for the field's response in a reduced basis): 3.7 min on 16 vCPUs (AMD EPYC).", "Together these used 6.1 vCPU-hours."]}}